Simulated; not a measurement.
{"formula": "Sc2Co5SiB2", "space_group": "P4/mbm", "property": "Bader charges", "method": {"name": "r²SCAN, with Bader's analysis of the density", "program": "our DFT code", "known_error": "In our tests on over 100 crystals, our DFT code's and VASP's mean charges of an element differed by 0.01 e in the median, and by about 0.3 e at most, in perchlorates, where our DFT code's match a calculation with all the electrons."}, "notes": ["Sites are numbered by element in the order of the structure's list, and are given only where an element's atoms differ by 0.05 e or more.", "A Bader charge is not an oxidation state: in a salt it's usually smaller, and in an alloy it also counts how the atoms share the space.", "Our own script averages the atoms' charges, and gives any maximum of the density on a bond between two like atoms of a non-metal or metalloid to those atoms.", "Electrons between the atoms, as in an electride, count as an atom's unless the density has a maximum there."], "caution": "The crystal's structure or ground state is in some doubt; see the notes after the results.", "values": {"mean_charges_e": {"Sc": 1.53, "Co": -0.39, "Si": 0.03, "B": -0.57}, "charges_of_unlike_sites_e": {"Co1": -0.31, "Co2": -0.41}, "mean_basin_volumes_Å3": {"Sc": 9.2, "Co": 11.9, "Si": 13.0, "B": 8.2}}, "structure": {"cell": {"a": 8.634, "c": 2.883}, "sites": [["Sc", "4g", 0.176, 0.676, 0], ["Co", "2c", 0, 0.5, 0.5], ["Co", "8j", 0.0682, 0.2164, 0.5], ["Si", "2a", 0, 0, 0], ["B", "4g", 0.3788, 0.8788, 0]], "relaxed_in": "r²SCAN", "starting_structure": "a calculated one from the Alexandria database"}, "ground_state": {"method": "r²SCAN", "program": "our DFT code", "energy_above_hull_meV_per_atom": 0, "magnetic_order": "ferromagnetic", "kind_of_order_is_decided_in_this_method": false}, "notes_on_the_results": {"notes": ["The remaining notes are on the crystal's structure and ground state.", "The magnetic order is undecided, since the lowest states are too close to rank with confidence. DFT often gives a metal weak moments that the real one lacks, so this one's may not be real."]}, "run_times": {"this_property": ["Our DFT code, r²SCAN single point with Bader charges (20 atoms, 384 k-points, spin-polarised): 90 s on 16 vCPUs (AMD EPYC)."]}}